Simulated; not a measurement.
{"formula": "La2BiO2", "space_group": "I4/mmm", "property": "electric field gradients and quadrupole couplings", "method": {"name": "r²SCAN", "program": "dft", "known_error": "In our tests on 74 crystals, 83 quadrupole couplings of various elements lay typically 10% from the measured ones, and within 25% four times in five, though small ones can be far off."}, "notes": ["The gradients are for atoms at rest. Vzz is the tensor's principal value of largest size. A coupling is the size of eQVzz/h, for the isotope's tabulated quadrupole moment Q (Stone, IAEA, INDC(NDS)-0833, 2021, and for Bi arXiv:2503.19488). The gradients are calculated with harder PAW data than usual, which can change the gradients at elements other than Bi by about a tenth.", "Spin–orbit coupling is left out, which can move the gradients at and beside Bi. In our tests it moved some heavy elements' by next to nothing, and Bi's in Bi₂Se₃ by over half."], "caution": "Some of these results are doubtful; see the notes after them.", "structure": {"cell": {"a": 4.078, "c": 14.244}, "sites": [["La", "4e", 0, 0, 0.3352], ["Bi", "2a", 0, 0, 0], ["O", "4d", 0, 0.5, 0.25]], "relaxed_in": "r²SCAN", "starting_structure": "a calculated one from the Materials Project"}, "values": {"sites": {"La": {"Vzz_1e21_V_per_m2": 5.15, "asymmetry": 0.0, "isotope": "139La", "quadrupole_coupling_size_MHz": 25.7, "highest_NQR_line_MHz": 5.5}, "Bi": {"Vzz_1e21_V_per_m2": -78.8, "asymmetry": 0.0, "Vzz_axis": "along c", "isotope": "209Bi", "quadrupole_coupling_size_MHz": 804, "highest_NQR_line_MHz": 134}, "O": {"Vzz_1e21_V_per_m2": 0.59, "asymmetry": 0.0, "isotope": "17O", "quadrupole_coupling_size_MHz": 0.362, "highest_NQR_line_MHz": 0.109}}}, "ground_state": {"method": "r²SCAN", "program": "dft", "energy_above_hull_meV_per_atom": 0, "magnetic_order": "none"}, "notes_on_the_results": {"notes": ["By Löwdin's projections, Bi's p orbital along the axis of Vzz holds 1.45 electrons, and the two across it 1.16 each on average. These counts move charge from anions to cations, so they compare only between sites with like neighbours, and to about 0.03 electron. They can explain a change of tens of percent in a gradient, but no smaller one.", "At La and O, a coarser mesh of k-points may change the gradient by up to a quarter, or by 0.04 × 10²¹ V/m² where it is small."]}, "run_times": {"this_property": ["r²SCAN single point with electric field gradients, 2 runs (5 atoms, 800 eV cutoff): 18 s (1,728 k-points) and 31 s (3,200 k-points) on 4 vCPUs (AMD EPYC).", "r²SCAN single point (5 atoms, 800 k-points): 8 s on 4 vCPUs (AMD EPYC).", "Together these used 3.8 vCPU-minutes."]}}